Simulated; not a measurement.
{"formula": "Rb2KHg3F12", "space_group": "P-1", "property": "band gap", "method": {"name": "HSE06, without phonons or spin–orbit coupling, but for the values that name the coupling", "program": "dft", "known_error": "We have no test on such magnets, and in our tests on 44 magnetic insulators of 3d metals HSE06 missed the measured gap by 0.7 eV on average."}, "notes": ["The least direct gap is taken within one spin.", "That is with the moments along c, and is only an estimate, since a magnet's band edges may be other states in the two methods.", "Coordinates of k are in the reciprocal axes of the conventional cell.", "The remaining notes are on the crystal's structure and ground state.", "r²SCAN can choose the wrong magnetic order, or give one to a crystal that really has none."], "caution": "The crystal's structure or ground state is in some doubt; see the notes after the results.", "structure": {"cell": {"a": 7.449, "b": 7.688, "c": 7.901, "alpha": 62.97, "beta": 88.39, "gamma": 61.37}, "sites": [["Rb", "2i", 0.3857, 0.2922, 0.5547], ["K", "1a", 0, 0, 0], ["Hg", "1b", 0, 0, 0.5], ["Hg", "1c", 0, 0.5, 0], ["Hg", "1e", 0.5, 0.5, 0], ["F", "2i", 0.073, 0.3627, 0.8223], ["F", "2i", 0.1076, 0.724, 0.8524], ["F", "2i", 0.1636, 0.7748, 0.4012], ["F", "2i", 0.2481, 0.0465, 0.4947], ["F", "2i", 0.3913, 0.2843, 0.1586], ["F", "2i", 0.415, 0.6388, 0.1777]], "relaxed_in": "r²SCAN", "starting_structure": "a calculated one from the Alexandria database"}, "values": {"band_gap_eV": 1.47, "gap_type": "between opposite spins", "valence_top_at": "zone-boundary point k = (0.5, 0, 0)", "conduction_bottom_at": "zone-boundary point k = (0.5, 0, −0.5)", "least_direct_gap_eV": 1.81, "least_direct_gap_at": "zone-boundary point k = (0, 0.5, 0)", "band_gap_with_spin_orbit_eV": 1.44, "sizes_of_the_largest_moments_within_atomic_spheres_μB": {"Hg": 0.36, "F": 0.18}}, "ground_state": {"method": "r²SCAN", "program": "dft", "energy_above_hull_meV_per_atom": 22, "band_gap_eV": 0.28, "band_gap_with_spin_orbit_eV": 0.25, "magnetic_order": "ferrimagnetic", "kind_of_order_is_decided_in_this_method": false}, "notes_on_the_results": {"notes": ["The valence top is in the majority spin, and the conduction bottom in the other.", "The gap with spin–orbit coupling is HSE06's, less the 0.03 eV that the coupling takes from the gap in r²SCAN on this structure.", "The coupling changes the ground state's gap by at most a third, and on average narrows its direct gaps by under a third of the least one, so the bands are taken not to be inverted by it.", "The remaining notes are on the crystal's structure and ground state.", "The crystal's relaxation moved far from the starting structure.", "The crystal's relaxation began in space group R-3m with 18 atoms in the primitive cell, and didn't keep that symmetry.", "The magnetic order is undecided, since the lowest states are too close to rank with confidence."]}, "run_times": {"this_property": ["HSE06 single point with band energies, 2 runs (18 atoms, 3×3×3 k-mesh, spin-polarised): 2.3 min (bands at 7 k-points) and 3.6 min (bands at 10 k-points) on 16 vCPUs (Intel Xeon)."]}}